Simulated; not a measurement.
{"formula": "Zn3BeSe4", "space_group": "P-43m", "property": "point defect", "of": {"defect": "Be on Zn's site"}, "method": {"name": "r²SCAN supercell at one k-point, searched from several starting structures in PBEsol, corrected for its size, and set against HSE06's band edges", "program": "VASP 6.6.1, with our DFT code for the band edges and the permittivity, and pydefect 0.10.1 for the correction"}, "notes": ["An electron that might trap itself beside it wasn't sought. Only the nearest neighbours are listed, so longer bonds may be left out. HSE06 often makes so wide a gap too narrow, by a few tenths of an eV or, in the widest, by over 2 eV, so levels may lie further from one edge or both than is given, and one just inside the true gap may be missed. The edges' error also passes into the formation energies of charged states, and of those with a shallow or localised carrier.", "The remaining notes are on the crystal's structure and ground state.", "The gap in r²SCAN is typically 20 to 30% too narrow, by our tests."], "caution": "Some of these results are doubtful; see the notes after them.", "values": {"host_band_gap_eV": 2.99, "stable_charges": [0], "transition_levels": [], "formation_energy_with_fermi_level_at_valence_band_top_eV": {"0": 0.08}, "formation_energy_with_fermi_level_in_mid_gap_eV": 0.08, "growth_for_these_energies": {"favours_the_defect": "most", "chemical_potentials_from_elements_at_0_K_eV": {"Be": -0.18, "Zn": 0.0}, "in_equilibrium_with": ["the phases into which the crystal would decompose, in its place", "solid BeSe from the Materials Project", "solid ZnSe from the Materials Project"]}}, "structure": {"cell": {"a": 5.54}, "sites": [["Zn", "3c", 0, 0.5, 0.5], ["Be", "1a", 0, 0, 0], ["Se", "4e", 0.2367, 0.2367, 0.2367]], "relaxed_in": "r²SCAN", "starting_structure": "a calculated one, made by putting other elements into a structure from the Materials Project or the Crystallography Open Database and relaxing it with the learned potential PET-OMat"}, "ground_state": {"method": "r²SCAN", "program": "our DFT code", "energy_above_hull_meV_per_atom": 17, "magnetic_order": "none"}, "notes_on_the_results": {"notes": ["Charges from +2 to −2 were calculated, in a supercell of 48 atoms whose images lie 9.6 Å apart. There, at one mean-value k-point, away from Γ, VASP relaxed 17 defect structures with PBEsol, and then, with r²SCAN, the best at each charge that the defect held. A relaxation stops, often at its first step in the second functional, once it is predicted to gain under 4 meV more in the first or 8 meV in the second, and that gain is counted. One that runs out of steps may have up to 50 meV left. The size correction (after Kumagai and Oba) uses a static permittivity of 9.0.", "Aligned by the mean electrostatic potential, HSE06's valence-band top lies 0.33 eV below r²SCAN's, and its conduction-band bottom 0.18 eV above r²SCAN's, whose gap is 2.48 eV with the supercell's settings. Unless it is said below, a deep level stays put while those edges move, so its depth changes by that edge's shift.", "The defect is neutral at every Fermi level, with no level in the gap.", "At a charge of 0, it has 4 Se at 2.28 Å, where Zn had 4 Se at 2.44 Å.", "These energies put the crystal 17 meV per atom above its competing phases of other formulas, which is within the functional's error, so it is taken as level with them, which narrows the chemical potentials' range or fixes them.", "With the Fermi level at the valence-band top, the formation energy is 1.33 eV at a charge of +2 and 7.16 eV at −2. By these runs those charges are never stable, and in a larger cell the defect may not keep them."], "on_the_method": {"known_error": "This sort of defect wasn't checked systematically, but donors' levels deeper than 0.1 eV were 0.4 eV from measured ones on average, and anion vacancies' 0.6 eV; formation energies were 0.5 eV off for Schottky and Frenkel pairs, nearly all in halides, and a like calculation of neutral oxygen vacancies was 0.8 eV off."}}, "run_times": {"this_property": ["Our DFT code, r²SCAN single point (8 atoms, 54 k-points): 6 s on 4 vCPUs (AMD EPYC).", "Our DFT code, HSE06 single point (8 atoms, 54 k-points): 13 s on 16 vCPUs (AMD EPYC).", "Our DFT code, r²SCAN single point with band energies (8 atoms, 108 k-points, bands at 4 k-points): 8 s on 4 vCPUs (AMD EPYC).", "Our DFT code, r²SCAN DFPT Γ-point phonons, permittivity and Born charges with their ground state (8 atoms, 5×5×5 k-mesh, further k-points of its own for the field's response): 22 s on 16 vCPUs (AMD EPYC).", "pydefect, finite-size charge corrections, 15 runs: 2 to 4 s each on 4 vCPUs (AMD EPYC), summing to 52 s.", "Its runs, timed or not, include those on the perfect crystal, and any on an element, but not those behind its hull of competing phases."]}}